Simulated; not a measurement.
{"formula": "CaPd3Sn", "space_group": "Cmcm", "property": "relaxed structure and formation energy", "method": {"name": "r²SCAN", "program": "dft", "known_error": "On alloys and other crystals with few anions or none in our tests, it missed measured formation enthalpies by 0.05 eV per atom and volumes by 1.5% on average. Its competing phases and elements may have used any of our builds. Put on one zero, their energies agreed within 0.13 meV per atom in nine of ten, but about one magnetic run in fifty ended in another state."}, "notes": ["A learned potential took the relaxation's first steps, and DFT finished it. No distortion of lower symmetry was looked for, except any that an order of spins or orbitals brings, so the crystal may be unstable against one.", "The values with spin–orbit coupling rest on a further run, with no atom moved. All the others leave it out.", "The hull is built from a list of measured and predicted phases of these elements, in the same method. Most of those were relaxed by a learned potential and then loosely by DFT, which in a few left the potential's cell as it was.", "In our tests the cohesive energies of 22 transition metals missed by 0.4 eV per atom on average, and a compound carries its elements' errors in proportion.", "The states at the Fermi level are averaged over about 0.1 eV.", "A label such as Pd1 counts that element's sites, in the structure's order.", "The formation energy is relative to fcc Ca, fcc Pd (ferromagnetic in r²SCAN, unlike the real metal; the moments lower that metal by about 10 meV per Pd atom) and grey Sn.", "Our list of phases has no other structure of this formula, so none was compared.", "r²SCAN puts grey tin, the reference for Sn, about 0.1 eV per atom too far below white tin, the metal (against the real difference in Mehl et al., arXiv:2010.07168). So a metal's formation energy can be about 0.1 eV too high for each Sn atom, as our fit to measured intermetallics also finds, with a wide scatter. That changes its energy above the hull only where elemental Sn is a competing phase."], "values": {"formation_energy_eV_per_atom": -0.606, "energy_above_hull_meV_per_atom": 96, "cohesive_energy_eV_per_atom": 4.13, "band_gap_eV": 0.0, "states_at_fermi_level_per_eV_per_atom": 0.46, "unenhanced_sommerfeld_coefficient_mJ_per_K2_per_mol_of_atoms": 1.08, "density_g_per_cm3": 8.15, "volume_Å3_per_atom": 19.47, "magnetic_order": "none", "formation_energy_with_spin_orbit_eV_per_atom": -0.602, "band_gap_with_spin_orbit_eV": 0.0, "states_at_fermi_level_with_spin_orbit_per_eV_per_atom": 0.46, "dimensions_of_bonding": 3, "is_polar": false, "nearest_neighbours_Å": {"Pd–Pd": 2.58, "Pd–Sn": 2.58, "Ca–Pd": 3.13}, "neighbours": {"Ca": "12 Pd at 3.13 to 3.61 Å, 2 Sn at 3.15 Å and 2 Ca at 3.44 Å", "Pd1": "6 Pd (2 at 2.58 and 4 at 2.79 Å), 2 Sn at 2.71 Å and 4 Ca at 3.37 Å [icosahedron]", "Pd2": "3 Sn (1 at 2.58 and 2 at 2.94 Å), 4 Pd (1 at 2.76, 2 at 2.79 and 1 at 3.03 Å) and 4 Ca (2 at 3.13, 1 at 3.53 and 1 at 3.61 Å) [2 more Pd at 3.54 Å]", "Sn": "8 Pd (2 at 2.58, 2 at 2.71 and 4 at 2.94 Å) and 2 Ca at 3.15 Å"}, "lowest_mixture_of_other_formulas": [{"formula": "Ca2Pd9Sn3", "space_group": "Cmcm", "share_of_atoms": 0.7, "formation_energy_eV_per_atom": -0.657, "structure_is_by_analogy": true}, {"formula": "Ca2Pd3Sn", "space_group": "R-3m", "share_of_atoms": 0.3, "formation_energy_eV_per_atom": -0.806, "structure_is_by_analogy": true}], "energy_above_that_mixture_meV_per_atom": 96}, "structure": {"cell": {"a": 5.789, "b": 13.031, "c": 5.162}, "sites": [["Ca", "4c", 0, 0.4129, 0.25], ["Pd", "4a", 0, 0, 0], ["Pd", "8g", 0.238, 0.1572, 0.25], ["Sn", "4c", 0, 0.8174, 0.25]], "relaxed_in": "r²SCAN", "before_relaxation": {"source": "a calculated one from the Alexandria database", "space_group": "Cmcm", "cell": {"a": 5.818, "b": 13.172, "c": 5.205}, "sites": [["Ca", "4c", 0, 0.4134, 0.25], ["Pd", "4a", 0, 0, 0], ["Pd", "8g", 0.2395, 0.1573, 0.25], ["Sn", "4c", 0, 0.8181, 0.25]]}}, "notes_on_the_results": {"notes": ["No lower state came from starting with parallel spins."]}, "run_times": {"relaxation_and_ground_state": ["The learned potential PET-MAD, first guess at the structure, which DFT may not use (10 atoms): 15 s on 4 vCPUs (Intel Xeon).", "r²SCAN single point, 5 runs (10 atoms): from 13 s (160 k-points, light settings) to 38 s (448 k-points) on 4 vCPUs (Intel Xeon), summing to 2.1 min.", "r²SCAN relaxation (10 atoms, 200 k-points, 7 steps): 16 s on 16 vCPUs (Intel Xeon).", "r²SCAN single point with band energies (10 atoms, 216 k-points, bands at 202 k-points): 13 s on 16 vCPUs (Intel Xeon).", "r²SCAN single point with density of states (10 atoms, 90 k-points, 720-point k-mesh for the density of states): 9 s on 16 vCPUs (AMD EPYC).", "r²SCAN+SOC single point with density of states (10 atoms, 90 k-points, 720-point k-mesh for the density of states): 23 s on 16 vCPUs (AMD EPYC).", "Together these used 26 vCPU-minutes."]}}